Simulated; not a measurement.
{"formula": "RbScCr2O8", "space_group": "C2/m", "property": "Bader charges", "method": {"name": "r²SCAN, with Bader's analysis of the density", "program": "our DFT code", "known_error": "In our tests on over 100 crystals, our DFT code's and VASP's mean charges of an element differed by 0.01 e in the median, and by about 0.3 e at most, in perchlorates, where our DFT code's match a calculation with all the electrons."}, "notes": ["Sites are numbered by element in the order of the structure's list, and are given only where an element's atoms differ by 0.05 e or more.", "A Bader charge is not an oxidation state: in a salt it's usually smaller, and in an alloy it also counts how the atoms share the space.", "Our own script averages the atoms' charges, and gives any maximum of the density on a bond between two like atoms of a non-metal or metalloid to those atoms.", "The remaining notes are on the crystal's structure and ground state.", "In a chromate or an alkali metal's vanadate, the gap in r²SCAN can be too wide, as four were by 15 to 23% in our tests."], "values": {"mean_charges_e": {"Rb": 0.92, "Sc": 2.18, "Cr": 2.22, "O": -0.94}, "charges_of_unlike_sites_e": {"O1": -0.95, "O2": -0.81, "O3": -1.0}, "mean_basin_volumes_Å3": {"Rb": 27.0, "Sc": 8.4, "Cr": 7.3, "O": 17.9}}, "structure": {"cell": {"a": 9.052, "b": 5.607, "c": 8.099, "beta": 94.37}, "sites": [["Rb", "2a", 0, 0, 0], ["Sc", "2c", 0, 0, 0.5], ["Cr", "4i", 0.3697, 0, 0.7087], ["O", "4i", 0.225, 0, 0.5742], ["O", "4i", 0.3201, 0, 0.8938], ["O", "8j", 0.0299, 0.2576, 0.3187]], "relaxed_in": "r²SCAN", "starting_structure": "a calculated one from the Materials Cloud three-dimensional crystals database, as copied in the data set Massive Atomic Diversity"}, "ground_state": {"method": "r²SCAN", "program": "our DFT code", "energy_above_hull_meV_per_atom": 0, "magnetic_order": "none"}, "notes_on_the_results": {"notes": ["The basins leave out 6% of the cell, where the density is under 0.001 electrons per bohr³."]}, "run_times": {"this_property": ["Our DFT code, r²SCAN single point with Bader charges (12 atoms, 192 k-points): 16 s on 4 vCPUs (AMD EPYC)."]}}